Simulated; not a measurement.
{"material": "amorphous Si₃N₄", "defect": "As in place of Si", "method": "These results are calculated by density functional theory, in the hybrid HSE06 unless a key names another functional. The film is modelled by 6 periodic cells, with no surface, which were chosen from 32 for a low energy, a wide gap and few dangling bonds. First learned NEP potentials quenched them from the melt at about 20 K/ps and a chosen density, with springs against gas molecules, and the learned PET-MAD-S 1.6 annealed those. r²SCAN then aged each by keeping whichever of over 100 local disturbances lowered it, and r²SCAN+rVV10 relaxed it to zero stress. Plain r²SCAN then relaxed its atoms once more. Each site is a random Si atom of a cell. The film only relaxes about the defect, and isn't melted or annealed with it, so an impurity that was there during growth may be bonded otherwise. Our plane-wave PAW DFT code relaxed each charge at fixed volume and spin, first in r²SCAN (500 eV) from distorted starts and from the neighbouring charges' structures, and then in HSE06 (450 eV) from the best of those, at Γ. Spin–orbit coupling and zero-point motion are left out. Charged cells have Kumagai and Oba's correction, and vertical levels that of Gake et al., both in our own code, with the film's dielectric constants from perturbation theory in r²SCAN, at Γ in one to three of its cells.", "known_error": "In our tests, mostly on vacancies, H and main-group guests in oxides and nitrides, a site's thermodynamic level in HSE06 moved by 0.05 eV in VASP at the same structures (root mean square), by 0.2 in a cell four times as large, and by 0.2 with 60% more starts, which moved a mean of six sites by 0.1. Most hardly moved, and a few by 1 eV or more. Those starts moved HSE06's vertical levels by 0.4 eV, and formation energies in both HSE06 and r²SCAN by 0.2, apart from two sites in Si₃N₄. Where we compared them, HSE06's gaps of such cells lay from about 1.5 eV under measured ones (SiO₂ and AlN) to about 1 over (Nb₂O₅), so whether a level near an edge is in a real film's gap isn't settled.", "check_against_measurements": "We found no measured level of an identified defect in an amorphous nitride. In HSE06, eleven vertical levels in amorphous oxides were 0.9 eV from measured absorption, photoemission and detrapping energies (root mean square), which misses our bar of 0.6, though an absorption also has the attraction that these leave out. The error in a change was 1.2 eV, against 2.1 for predicting none. HSE06's thermodynamic levels in two silicate glasses failed against redox potentials in melts: under 80% of pairs were in order, and changes were worse than predicting none. A melt compensates each charge and these cells don't, and the errors follow the defect's charge, by about 1 eV for each unit.", "definitions": "A level is the Fermi level at which two relaxed charges are equal in energy, whatever barrier lies between them. A vertical level keeps the atoms of its first charge, and has no attraction between electron and hole. Each method's edges are its own highest filled and lowest empty levels of the same cell with nothing added. They can be tail states, and they and the film's own traps can lie on the miscoordinated atoms that a fast quench leaves. U is the level at which a charge gains an electron less that at which it loses one. It is given only at sites where every carrier is on or beside the defect, and the spin on the As changes in both steps with no bond between anions made or broken, so its mean needn't be the difference of the mean levels. A carrier counts as spread if under about half of it lies in a sphere of 15 atoms' volume. So small a cell can't hold a shallow, hydrogen-like state. A state with no unpaired electron is spin-restricted. Each method has its own state of each charge, which is the lowest that it found, except that one with a spread carrier has to be 0.7 eV lower to count, and one with a carrier trapped elsewhere 0.5 eV. Charges that weren't tried can be lower, as the film itself can trap further carriers. A bond is any contact within 0.45 Å of the covalent radii's sum that no third atom bridges at over 80°. Formation energies have the Fermi level at the method's own valence edge, and exchange atoms with black As and Si. They leave out what the glass itself gained, where undoing the defect shows a gain. If the As held all the change, its formal valence would be the charge plus 4. An atom's spin or share is that in its Voronoi cell.", "charges_tried": ["+1", "0", "−1"], "site": "6 of 6", "place_angstrom": [1.17, 6.35, 0.41], "bonds_of_the_Si_that_was_there_in_r2scan": "N at 1.60, N at 1.75, N at 1.79, N at 1.84 Å", "the_host_cells_atoms_by_number_of_bonds_in_r2scan": {"N": {"2": 1, "3": 60, "4": 3}, "Si": {"4": 46, "5": 2}}, "structure_before_relaxing_made_from_the_r2scan_host": {"lattice_angstrom": [[10.866, -0.088, 0.295], [-0.088, 10.494, 0.04], [0.295, 0.04, 10.724]], "positions_angstrom": {"N1": [0.56, 8.47, 8.02], "N2": [6.77, 1.31, 4.65], "N3": [5.46, 4.02, 6.15], "N4": [11.08, 0.32, 6.67], "N5": [6.6, 5.44, 7.87], "N6": [0.58, 2.93, 6.94], "N7": [1.44, 10.17, 0.39], "N8": [7.88, 6.0, 10.3], "N9": [8.5, 2.17, 2.71], "N10": [9.16, 0.1, 4.57], "N11": [7.4, 5.54, 5.11], "N12": [8.8, 4.0, 6.97], "N13": [10.14, 1.67, 0.5], "N14": [2.56, 9.46, 6.2], "N15": [0.53, 8.18, 5.36], "N16": [10.78, 8.97, 2.85], "N17": [2.85, 3.93, 5.92], "N18": [7.27, 5.29, 2.46], "N19": [3.77, 9.6, 8.88], "N20": [6.74, 8.08, 8.52], "N21": [9.9, 2.83, 4.82], "N22": [2.49, 5.02, 10.79], "N23": [3.82, 8.86, 0.98], "N24": [2.73, 0.16, 2.77], "N25": [8.17, 10.1, 2.03], "N26": [4.64, 6.51, 2.17], "N27": [5.17, 9.72, 3.69], "N28": [9.37, 2.07, 8.68], "N29": [5.74, 4.02, 1.01], "N30": [5.74, 1.39, 2.04], "N31": [5.2, 10.49, 7.02], "N32": [3.22, 2.82, 1.86], "N33": [2.08, 2.42, 10.16], "N34": [2.97, 1.57, 7.5], "N35": [4.16, 4.04, 8.75], "N36": [0.48, 3.46, 2.01], "N37": [10.99, 0.88, 2.86], "N38": [0.36, 0.39, 8.91], "N39": [8.87, 3.8, 0.54], "N40": [10.94, 6.4, 10.22], "N41": [3.0, 8.14, 3.52], "N42": [2.31, 6.0, 8.01], "N43": [2.71, 6.46, 5.18], "N44": [4.73, 4.79, 3.91], "N45": [5.19, 7.09, 4.96], "N46": [8.89, 6.88, 6.83], "N47": [2.33, 7.55, 10.11], "N48": [9.02, 7.32, 1.6], "N49": [9.65, 6.61, 4.09], "N50": [7.03, 9.1, 5.88], "N51": [7.68, 1.71, 10.8], "N52": [6.64, 2.66, 8.36], "N53": [9.05, 9.47, 7.54], "N54": [0.88, 6.53, 1.98], "N55": [0.31, 5.39, 5.89], "N56": [9.08, 8.6, 9.98], "N57": [6.46, 8.27, 0.68], "N58": [6.57, 10.36, 9.38], "N59": [4.82, 1.87, 10.21], "N60": [4.96, 6.52, 9.99], "N61": [7.26, 7.85, 3.43], "N62": [4.25, 1.96, 4.33], "N63": [1.7, 2.18, 4.42], "N64": [8.2, 1.24, 6.52], "Si65": [0.89, 9.34, 6.56], "Si66": [2.95, 9.13, 10.43], "Si67": [10.32, 6.74, 5.67], "Si68": [1.88, 3.47, 0.88], "Si69": [6.73, 0.32, 6.06], "Si70": [2.07, 5.41, 6.33], "Si71": [3.76, 9.37, 2.68], "Si72": [5.75, 5.49, 5.22], "Si73": [10.85, 1.45, 8.01], "Si74": [4.27, 3.53, 5.05], "Si75": [6.41, 1.53, 9.67], "Si76": [9.79, 2.87, 1.7], "Si77": [5.62, 3.99, 7.84], "Si78": [3.48, 2.45, 9.13], "Si79": [1.11, 10.22, 2.11], "Si80": [9.62, 10.22, 3.07], "Si81": [3.46, 5.54, 9.41], "Si82": [9.39, 6.96, 10.65], "Si83": [1.24, 7.14, 8.8], "Si84": [5.44, 9.52, 8.44], "Si85": [6.53, 6.42, 9.26], "Si86": [8.01, 6.3, 3.68], "Si87": [8.48, 1.75, 4.43], "Si88": [5.54, 5.07, 2.37], "Si89": [2.92, 1.78, 3.28], "Si90": [7.44, 4.7, 0.83], "Si91": [7.69, 8.43, 1.91], "Si92": [6.12, 8.46, 4.52], "Si93": [4.84, 7.47, 0.77], "Si94": [11.19, 2.34, 3.77], "Si95": [7.95, 5.44, 6.74], "Si96": [9.18, 2.37, 10.31], "Si97": [10.43, 7.3, 2.68], "Si98": [4.79, 2.54, 1.08], "Si99": [10.35, 3.78, 6.24], "Si100": [3.87, 6.66, 3.83], "Si101": [8.17, 2.56, 7.61], "Si102": [7.41, 8.99, 9.97], "Si103": [7.93, 8.29, 7.11], "Si104": [7.45, 1.14, 1.7], "Si105": [10.16, 9.35, 8.9], "Si106": [2.25, 8.09, 5.03], "Si107": [3.48, 10.44, 7.3], "Si108": [5.49, 0.96, 3.66], "Si109": [2.04, 2.47, 6.17], "Si110": [0.99, 1.05, 10.33], "Si111": [9.46, 0.06, 6.2], "As112": [1.17, 6.35, 0.41]}}, "gap_in_hse06_ev": 3.91, "gap_in_r2scan_ev": 3.02, "levels": [{"charges": "+1/0", "above_valence_edge_in_hse06_ev": 2.73, "below_conduction_edge_in_hse06_ev": 1.18, "above_valence_edge_in_r2scan_ev": 1.88}, {"charges": "0/−1", "above_valence_edge_in_hse06_ev": 1.74, "below_conduction_edge_in_hse06_ev": 2.18, "above_valence_edge_in_r2scan_ev": 1.16}, {"charges": "+1/−1", "above_valence_edge_in_hse06_ev": 2.23, "below_conduction_edge_in_hse06_ev": 1.68, "above_valence_edge_in_r2scan_ev": 1.52}], "vertical_levels": [{"from_charge": "0", "to_charge": "+1", "above_valence_edge_in_hse06_ev": -0.04, "below_conduction_edge_in_hse06_ev": 3.95, "notes_on_hse06": ["Here it lies within the valence band."]}, {"from_charge": "0", "to_charge": "−1", "above_valence_edge_in_hse06_ev": 2.69, "below_conduction_edge_in_hse06_ev": 1.22}, {"from_charge": "−1", "to_charge": "0", "above_valence_edge_in_hse06_ev": 0.95, "below_conduction_edge_in_hse06_ev": 2.96}], "u_by_charge_in_hse06_ev": {"0": -1.0}, "states_in_hse06": [{"charge": "+1", "unpaired_electrons": 0, "lowest_of_the_charges_tried_at_fermi_levels": "below 2.23 eV", "formation_energy_in_r2scan_ev": 3.0, "correction_included_in_hse06_ev": 0.32, "bonds_of_the_added_As": "N at 1.65, N at 1.79, N at 1.84, N at 1.88 Å", "unpaired_electrons_tried_in_either_method": [0], "starts": {"HSE06": 1, "r²SCAN": 9}, "largest_force_ev_per_angstrom": 0.008}, {"charge": "0", "unpaired_electrons": 1, "carriers": "on or beside the defect", "formation_energy_in_r2scan_ev": 4.88, "bonds_of_the_added_As": "N at 1.68, N at 1.83, N at 1.85 Å", "atoms_with_most_spin": [{"atom": "As112", "spin": 0.33}, {"atom": "N54", "spin": 0.28, "from_the_added_atom_angstrom": 1.7, "bonds": "Si at 1.65, As at 1.68 Å"}, {"atom": "N22", "spin": 0.1, "from_the_added_atom_angstrom": 1.8, "bonds": "Si at 1.76, Si at 1.78, As at 1.83 Å"}], "unpaired_electrons_tried_in_either_method": [1], "starts": {"HSE06": 1, "r²SCAN": 12}, "largest_force_ev_per_angstrom": 0.01, "relaxed_positions_of_atoms_that_moved_over_0.15_angstrom": {"N22": [2.64, 5.0, 10.85], "N40": [10.65, 6.27, 9.89], "N47": [2.22, 7.64, 10.18], "N54": [0.66, 6.28, 1.95], "Si83": [1.11, 7.04, 8.93], "As112": [1.99, 6.54, 0.97]}}, {"charge": "−1", "unpaired_electrons": 0, "carriers": "on or beside the defect", "lowest_of_the_charges_tried_at_fermi_levels": "above 2.23 eV", "formation_energy_in_r2scan_ev": 6.04, "correction_included_in_hse06_ev": 0.12, "bonds_of_the_added_As": "N at 1.69, N at 1.91, N at 1.97 Å", "unpaired_electrons_tried_in_either_method": [0, 2], "starts": {"HSE06": 1, "r²SCAN": 30}, "largest_force_ev_per_angstrom": 0.038, "relaxed_positions_of_atoms_that_moved_over_0.15_angstrom": {"N26": [4.79, 6.59, 2.25], "N40": [10.61, 6.29, 9.83], "N54": [0.56, 6.23, 1.8], "Si83": [1.11, 7.05, 8.95], "As112": [2.07, 6.53, 1.1]}}]}